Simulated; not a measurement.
{"material": "amorphous SiO₂/largely crystalline HfO₂ with an oxide layer of 50% Be and 50% Y", "family": "dipole layers between amorphous silica and largely crystalline hafnia", "design": {"dopant": "Be", "codopant": "Y", "share": 50}, "added_cations_1e14_per_cm2": {"Be": 3.63, "Y": 3.63}, "method": "Learned potentials made this structure. NEP89 quenched the two films, and PET-MAD relaxed them, and then, with every mass set to 25 u, melted the middle of the stack at 5000 K, held it at 3200 K for 4.5 ps, cooled it to 1400 K in 9 ps and then to 100 K, and relaxed it. r²SCAN at 500 eV (PAW, Γ point, dipole correction) then relaxed it for up to 12 steps, towards 0.12 eV/Å. Atoms tagged 0 stayed where the potentials put them, and those tagged 2 moved as one body. The undoped stacks' and crystalline oxides' values were calculated beforehand in the DFT code, with the same PAW files. A threshold shift is the vacuum step of a blank, which is the same stack with a layer of HfO₂, less this stack's.", "check_against_measurements": "This method missed its check: for six elements, differences between mean shifts were 0.32 V off, where 0.25 was allowed and predicting no change gives 0.44. That supports a large change's direction, and not its size. The other quantities are unchecked. No measured shift was compared for Be. Measured with Y alone, in other stacks: −0.14 V for 0.1 nm of its oxide, and −0.22 V for 0.7 nm (Zheng et al., IEEE Transactions on Electron Devices, 2022).", "limits": "There is no silicon channel, gate metal or fixed charge, and the layer was put at the interface by hand. The potentials have no explicit long-range electrostatics. PET-MAD's energies favour large dipoles more than r²SCAN's do, so it probably exaggerates differences between layers. The slab's free faces can set its gap. The melt's height is fixed by an assumed volume for each oxide, which the added thickness mostly repeats.", "note": "This is one small glass. Its step scatters from glass to glass by 0.6 to 1.2 V, depending on the layer, so only the mean of many is a prediction. A state's shares are as the DFT code divides it among the atoms, and another division would give other shares.", "zero_of_the_shifts": "The blank only adds HfO₂ to HfO₂, which should shift nothing, yet its vacuum step lies 0.26 ± 0.05 V from that of the stack with no layer, for an unknown cause. So the zero of these shifts is unsure by about that much, and those from the blank were mostly more negative than the measured ones. This layer's mean shift is negative from the blank and positive from the stack with no layer, so the calculation doesn't show which way it moves a threshold.", "threshold_shift_of_all_cells_V": {"mean": -0.148, "standard_error": 0.07, "cells": 128, "mean_from_the_stack_with_no_layer": 0.117}, "r2SCAN": {"vacuum_step_hafnia_less_silica_eV": -1.847, "slab_gap_eV": 4.022, "highest_filled_state_shares": {"O": 0.94, "Si": 0.04, "Hf": 0.0, "Y": 0.0, "Be": 0.02}, "lowest_empty_state_shares": {"O": 0.39, "Si": 0.0, "Hf": 0.61, "Y": 0.0, "Be": 0.0}, "threshold_shift_V": 0.303, "largest_force_left_eV_per_angstrom": 0.076, "dopants": {"Be": {"effective_coordination_number": 3.3, "oxygen_bond_angstrom": 1.584, "share_of_its_oxygens_on_Si": 0.62, "share_of_its_oxygens_on_Hf": 0.31}, "Y": {"effective_coordination_number": 6.01, "oxygen_bond_angstrom": 2.308, "share_of_its_oxygens_on_Si": 0.62, "share_of_its_oxygens_on_Hf": 0.57}}, "Si_O_Si_bridges": 38, "oxygens_on_one_Si": 19, "O_O_bonds": 0}, "structure_from_the_learned_potentials": {"cell_angstrom": [10.5, 10.5, 28.0], "elements": "O Si Si Si O O O Si O O O O O O O Si O O Si Si O O Si O O Si O O Si O Si O Si O Si O O O Si O O O O O Si Si O O O Si O O O O Si O O Si O O O O O Si O Si O Si Si Si O O O O O Hf O Hf O O Hf Hf Hf Hf Hf O O O Hf O O O O Hf O Hf O O O O O O O O O O O O O Hf O Hf Hf O Hf Hf O O O O Hf Hf O O O Hf O O Hf O Hf Hf Hf O O O Hf O O O O Hf O O O Y Be O Y Be Y Be O O O O O O O Be O Y", "tags": "111010100110101011000100100011101000011111101111011010101000010100111010111121111111212121222221221212221222122122211111211122211122221122122121111111111111111111", "positions_angstrom": [[4.298, 5.939, 15.465], [7.024, 8.411, 10.266], [5.516, 5.641, 14.384], [6.634, 8.382, 7.297], [5.444, 2.143, 12.776], [3.826, 2.789, 8.612], [0.903, 1.493, 14.669], [9.465, 2.589, 8.064], [0.504, 2.255, 7.601], [6.568, 6.854, 10.198], [2.433, 6.185, 11.589], [0.215, 10.23, 7.558], [4.341, 0.34, 10.932], [9.564, 5.928, 5.877], [8.51, 8.435, 10.895], [0.152, 10.073, 5.923], [2.856, 1.311, 12.829], [4.05, 3.067, 11.158], [8.408, 1.641, 5.628], [4.251, 2.934, 7.072], [5.741, 6.997, 7.298], [5.417, 0.058, 14.511], [5.97, 5.375, 7.219], [7.142, 5.053, 6.156], [6.117, 9.117, 11.409], [5.689, 0.572, 5.89], [8.088, 7.968, 6.753], [10.138, 7.206, 8.188], [10.388, 1.584, 10.716], [3.679, 8.963, 12.724], [6.062, 5.347, 10.113], [8.391, 1.663, 7.262], [3.401, 3.759, 9.847], [6.766, 9.087, 8.739], [2.854, 0.858, 5.935], [1.548, 0.157, 5.263], [4.211, 0.313, 5.22], [1.186, 1.063, 9.806], [0.495, 7.122, 9.536], [1.829, 3.914, 13.524], [1.884, 4.084, 10.037], [2.085, 6.877, 9.096], [4.033, 8.097, 10.314], [4.683, 4.481, 6.773], [9.893, 9.174, 11.347], [4.492, 9.266, 11.393], [4.244, 5.372, 9.884], [9.438, 2.419, 9.685], [3.076, 2.492, 6.01], [6.553, 3.047, 15.591], [0.034, 5.932, 10.486], [6.43, 4.784, 8.655], [0.506, 8.56, 10.33], [9.149, 4.119, 7.668], [10.197, 5.166, 14.971], [2.651, 0.53, 7.546], [6.278, 7.06, 14.179], [9.586, 7.378, 6.654], [9.504, 0.503, 5.229], [8.792, 3.213, 5.229], [6.974, 1.133, 5.039], [0.211, 2.319, 12.131], [6.045, 9.573, 6.384], [4.117, 1.599, 11.943], [5.433, 1.809, 6.926], [8.686, 4.574, 6.174], [9.585, 0.234, 11.069], [0.681, 2.809, 13.655], [3.184, 6.74, 10.264], [1.196, 0.878, 8.179], [10.485, 9.102, 12.875], [10.424, 8.464, 5.757], [8.316, 2.447, 19.388], [1.363, 2.377, 19.382], [2.953, 2.043, 17.301], [8.222, 6.44, 17.587], [10.108, 1.185, 21.146], [2.994, 3.493, 18.757], [4.876, 7.838, 19.174], [6.296, 5.475, 17.902], [4.559, 0.664, 16.475], [10.159, 9.091, 18.626], [1.251, 1.033, 16.722], [6.628, 9.264, 18.644], [6.608, 4.964, 22.534], [9.951, 3.653, 14.433], [4.859, 8.916, 22.899], [4.92, 2.913, 19.204], [4.859, 7.548, 21.428], [1.09, 4.748, 18.803], [3.104, 3.714, 20.948], [6.608, 6.432, 21.14], [10.111, 3.713, 20.951], [10.107, 4.962, 22.537], [3.106, 1.184, 21.143], [6.791, 3.713, 18.815], [4.855, 3.667, 22.899], [1.36, 8.913, 22.9], [4.577, 10.356, 18.466], [10.107, 6.432, 21.144], [2.774, 10.301, 15.87], [1.36, 3.666, 22.911], [1.357, 0.855, 22.961], [8.358, 0.859, 22.96], [7.324, 1.924, 14.683], [8.354, 6.111, 22.958], [6.615, 3.711, 20.951], [4.859, 0.857, 22.953], [3.391, 5.363, 17.994], [4.858, 2.298, 21.427], [6.615, 8.961, 20.945], [10.097, 3.34, 18.85], [1.357, 7.547, 21.426], [1.357, 6.109, 22.958], [8.358, 7.55, 21.426], [1.447, 6.31, 17.706], [7.292, 2.891, 17.03], [0.117, 6.24, 13.837], [8.934, 5.862, 15.764], [1.313, 7.735, 19.346], [10.108, 10.21, 22.531], [3.044, 9.153, 18.922], [10.383, 9.971, 16.577], [2.802, 7.841, 17.352], [3.11, 6.433, 21.144], [6.61, 10.213, 22.53], [10.11, 8.962, 20.944], [10.174, 2.197, 17.193], [4.758, 6.77, 17.311], [8.278, 7.758, 19.224], [1.357, 2.3, 21.435], [8.36, 2.302, 21.433], [3.107, 10.209, 22.53], [8.363, 3.667, 22.91], [8.45, 10.19, 18.507], [6.349, 4.368, 11.286], [3.107, 4.962, 22.535], [6.611, 1.184, 21.14], [8.248, 9.366, 15.053], [4.86, 6.11, 22.961], [8.361, 8.916, 22.901], [6.343, 8.846, 15.092], [3.107, 8.961, 20.943], [6.466, 10.433, 16.893], [1.922, 8.077, 14.862], [8.478, 0.761, 16.399], [5.303, 3.788, 12.254], [10.146, 7.451, 17.368], [2.023, 10.034, 13.602], [6.087, 1.32, 13.917], [10.1, 8.146, 14.908], [2.977, 8.637, 15.893], [4.585, 8.55, 16.077], [1.419, 10.262, 18.541], [5.06, 2.465, 15.792], [6.555, 4.541, 14.998], [1.008, 5.31, 16.005], [4.694, 4.977, 13.163], [8.695, 4.856, 18.651], [1.261, 5.183, 10.912], [6.745, 7.856, 17.085], [2.465, 5.917, 13.852]]}, "structure_after_r2SCAN": {"cell_angstrom": [10.5, 10.5, 28.0], "elements": "O Si Si Si O O O Si O O O O O O O Si O O Si Si O O Si O O Si O O Si O Si O Si O Si O O O Si O O O O O Si Si O O O Si O O O O Si O O Si O O O O O Si O Si O Si Si Si O O O O O Hf O Hf O O Hf Hf Hf Hf Hf O O O Hf O O O O Hf O Hf O O O O O O O O O O O O O Hf O Hf Hf O Hf Hf O O O O Hf Hf O O O Hf O O Hf O Hf Hf Hf O O O Hf O O O O Hf O O O Y Be O Y Be Y Be O O O O O O O Be O Y", "tags": "111010100110101011000100100011101000011111101111011010101000010100111010111121111111212121222221221212221222122122211111211122211122221122122121111111111111111111", "positions_angstrom": [[4.209, 5.668, 15.313], [6.967, 8.356, 10.246], [5.411, 5.39, 14.214], [6.634, 8.382, 7.297], [5.36, 1.932, 12.637], [3.826, 2.789, 8.612], [0.791, 1.263, 14.588], [9.465, 2.589, 8.064], [0.504, 2.255, 7.601], [6.485, 6.799, 10.231], [2.359, 6.09, 11.542], [0.215, 10.23, 7.558], [4.201, 0.208, 10.802], [9.564, 5.928, 5.877], [8.452, 8.326, 10.866], [0.152, 10.073, 5.923], [2.749, 1.141, 12.742], [3.938, 2.944, 11.122], [8.408, 1.641, 5.628], [4.251, 2.934, 7.072], [5.741, 6.997, 7.298], [5.285, -0.168, 14.345], [5.97, 5.375, 7.219], [7.142, 5.053, 6.156], [6.049, 9.074, 11.377], [5.689, 0.572, 5.89], [8.088, 7.968, 6.753], [10.138, 7.206, 8.188], [10.325, 1.484, 10.667], [3.606, 8.819, 12.623], [6.028, 5.279, 10.118], [8.391, 1.663, 7.262], [3.331, 3.706, 9.836], [6.766, 9.087, 8.739], [2.854, 0.858, 5.935], [1.548, 0.157, 5.263], [4.211, 0.313, 5.22], [1.161, 1.008, 9.803], [0.47, 7.061, 9.525], [1.743, 3.695, 13.519], [1.808, 4.006, 9.997], [2.045, 6.783, 9.069], [4.009, 7.982, 10.231], [4.683, 4.481, 6.773], [9.822, 9.087, 11.285], [4.417, 9.16, 11.304], [4.194, 5.28, 9.884], [9.41, 2.383, 9.672], [3.076, 2.492, 6.01], [6.447, 2.79, 15.391], [-0.041, 5.87, 10.444], [6.43, 4.784, 8.655], [0.492, 8.491, 10.329], [9.149, 4.119, 7.668], [10.044, 4.952, 14.794], [2.651, 0.53, 7.546], [6.155, 6.812, 13.998], [9.586, 7.378, 6.654], [9.504, 0.503, 5.229], [8.792, 3.213, 5.229], [6.974, 1.133, 5.039], [0.132, 2.154, 12.094], [6.045, 9.573, 6.384], [3.995, 1.446, 11.843], [5.433, 1.809, 6.926], [8.686, 4.574, 6.174], [9.506, 0.131, 10.959], [0.588, 2.598, 13.611], [3.14, 6.64, 10.234], [1.196, 0.878, 8.179], [10.367, 9.005, 12.821], [10.424, 8.464, 5.757], [8.155, 2.178, 19.184], [1.202, 2.102, 19.161], [2.828, 1.801, 17.109], [8.063, 6.181, 17.392], [9.943, 0.909, 20.935], [2.84, 3.239, 18.559], [4.72, 7.575, 18.989], [6.143, 5.211, 17.712], [4.429, 0.435, 16.29], [10.004, 8.825, 18.44], [1.113, 0.777, 16.624], [6.476, 9.006, 18.446], [6.443, 4.688, 22.324], [9.816, 3.419, 14.331], [4.694, 8.64, 22.688], [4.763, 2.642, 19.002], [4.694, 7.272, 21.218], [0.937, 4.478, 18.617], [2.938, 3.438, 20.738], [6.442, 6.156, 20.929], [9.946, 3.437, 20.741], [9.942, 4.687, 22.327], [2.941, 0.908, 20.933], [6.632, 3.443, 18.604], [4.69, 3.391, 22.688], [1.195, 8.637, 22.69], [4.431, 10.096, 18.283], [9.942, 6.156, 20.934], [2.638, 10.04, 15.751], [1.195, 3.39, 22.7], [1.192, 0.58, 22.75], [8.192, 0.583, 22.749], [7.218, 1.657, 14.5], [8.189, 5.835, 22.747], [6.45, 3.436, 20.741], [4.694, 0.581, 22.742], [3.235, 5.107, 17.813], [4.693, 2.022, 21.217], [6.45, 8.685, 20.735], [9.927, 3.083, 18.647], [1.192, 7.272, 21.215], [1.192, 5.833, 22.748], [8.193, 7.274, 21.216], [1.296, 6.055, 17.547], [7.178, 2.639, 16.833], [-0.015, 6.007, 13.655], [8.773, 5.649, 15.566], [1.16, 7.47, 19.151], [9.943, 9.934, 22.321], [2.902, 8.896, 18.721], [10.253, 9.707, 16.421], [2.66, 7.576, 17.17], [2.944, 6.157, 20.933], [6.445, 9.937, 22.32], [9.945, 8.686, 20.734], [10.011, 1.925, 17.015], [4.616, 6.51, 17.136], [8.118, 7.486, 19.03], [1.192, 2.024, 21.224], [8.195, 2.026, 21.222], [2.942, 9.933, 22.32], [8.198, 3.391, 22.699], [8.299, 9.916, 18.321], [6.301, 4.224, 11.229], [2.942, 4.686, 22.325], [6.446, 0.908, 20.93], [8.106, 9.093, 14.903], [4.694, 5.834, 22.75], [8.196, 8.64, 22.691], [6.196, 8.602, 14.906], [2.942, 8.685, 20.733], [6.322, 10.175, 16.711], [1.8, 7.838, 14.7], [8.346, 0.493, 16.209], [5.215, 3.594, 12.125], [9.988, 7.189, 17.2], [1.923, 9.843, 13.49], [5.993, 1.061, 13.732], [9.974, 7.91, 14.754], [2.846, 8.384, 15.735], [4.446, 8.289, 15.889], [1.265, 9.996, 18.405], [4.947, 2.234, 15.618], [6.46, 4.278, 14.784], [0.838, 5.108, 15.845], [4.56, 4.756, 13.011], [8.535, 4.592, 18.443], [1.175, 5.108, 10.842], [6.592, 7.597, 16.893], [2.355, 5.705, 13.766]]}, "run_times": ["melt and quench of 2 cells with the learned potential PET-MAD, 64 runs (162 atoms): 2,547 to 5,842 s each on 4 vCPUs (AMD EPYC, Intel Xeon).", "r²SCAN relaxation, 128 runs (162 atoms): 96 to 943 s each on 16 vCPUs (AMD EPYC, Intel Xeon).", "HSE06 single point, 4 runs (162 atoms): 410 to 901 s each on 16 vCPUs (AMD EPYC, Intel Xeon)."]}